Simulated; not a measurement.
{"formula": "Ta6W2Mo", "space_group": "C2/m", "property": "Bader charges", "method": {"name": "r²SCAN, with Bader's analysis of the density", "program": "our DFT code", "known_error": "In our tests on over 100 crystals, our DFT code's and VASP's mean charges of an element differed by 0.01 e in the median, and by about 0.3 e at most, in perchlorates, where our DFT code's match a calculation with all the electrons."}, "notes": ["Sites are numbered by element in the order of the structure's list, and are given only where an element's atoms differ by 0.05 e or more.", "A Bader charge is not an oxidation state: in a salt it's usually smaller, and in an alloy it also counts how the atoms share the space.", "Our own script averages the atoms' charges, and gives any maximum of the density on a bond between two like atoms of a non-metal or metalloid to those atoms.", "Electrons between the atoms, as in an electride, count as an atom's unless the density has a maximum there.", "The values leave out spin–orbit coupling."], "values": {"mean_charges_e": {"Ta": 0.28, "W": -0.7, "Mo": -0.28}, "charges_of_unlike_sites_e": {"Ta1": 0.22, "Ta2": 0.22, "Ta3": 0.41}, "mean_basin_volumes_Å3": {"Ta": 16.5, "W": 19.3, "Mo": 17.0}}, "structure": {"cell": {"a": 10.229, "b": 3.245, "c": 9.778, "beta": 107.54}, "sites": [["Ta", "4i", 0.0085, 0, 0.3326], ["Ta", "4i", 0.3308, 0, 0.4371], ["Ta", "4i", 0.336, 0, 0.1109], ["W", "4i", 0.3333, 0, 0.7832], ["Mo", "2a", 0, 0, 0]], "relaxed_in": "r²SCAN", "starting_structure": "a calculated one from the Alexandria database"}, "ground_state": {"method": "r²SCAN", "program": "our DFT code", "energy_above_hull_meV_per_atom": 41, "magnetic_order": "none"}, "run_times": {"this_property": ["Our DFT code, r²SCAN single point with Bader charges (9 atoms, 576 k-points): 26 s on 16 vCPUs (AMD EPYC)."]}}